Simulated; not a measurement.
{"material": "monolayer WS₂ on In(101)", "family": "contacts to monolayer semiconductors", "design": {"channel": "WS2", "contact": "In", "face": null}, "system": "monolayer WS₂ on In(101)", "channel": "WS₂", "contact": "In", "contact_structure": "body-centred tetragonal", "contact_face": "(101)", "method": "One unstrained sheet on a slab of the contact, relaxed in r²SCAN+rVV10 by our DFT code, with 0.1 eV of Gaussian smearing, from a structure that the learned potential PET-MAD had chosen and relaxed. The free sheet's HSE06 band edges, with spin–orbit shifts from r²SCAN in VASP, are placed by the electrostatic potential at the sheet's innermost atoms. The values are the cells' weighted mean.", "check_against_measurements": {"summary": "Against published spectra of 18 monolayers on clean conductors (such as those of Bruix et al.), hole barriers were 0.20 eV off (root mean square, and 0.64 at worst), and the change from one channel to another 0.13 eV off, while three monolayer transistors' electron barriers (Xing et al. and Liu et al.) were 0.16 to 0.63 eV under the calculated ones. The change from one contact to another is much less sure: in those spectra it was 0.23 eV off, no better than predicting no change (0.20), and in devices, mostly of thicker flakes that were calculated as one sheet, it was 0.34 eV off against 0.42, a gain that rests on one laboratory's series, with only 5 of 14 large calculated changes measured at half their size or more. One more measured contact gave no result, as its relaxation didn't settle. A later comparison, with one spectrum each of MoSSe, WSSe, PtTe₂, phosphorene, arsenene and PbI₂ (such as that of Sakano et al.), was worse: their hole barriers were 0.38 eV off (0.73 for phosphorene), and a change of channel 0.41 eV, against 0.73 for predicting none. Beyond those, only the dichalcogenides of Mo and W, PtSe₂, InSe and GaSe were compared. The other properties, the metallic compounds and most of the other contacts weren't.", "properties": {"electron barrier": {"bar": "missed, with an error of 0.23 eV in a change of contact in spectra, against 0.20 for predicting no change, though it met the bar in devices and, over all the spectra, for a change of channel", "least_change_taken_as_resolved": "0.45 eV"}, "hole barrier": {"bar": "missed, with an error of 0.23 eV in a change of contact in spectra, against 0.20 for predicting no change, though it met the bar in devices and, over all the spectra, for a change of channel", "least_change_taken_as_resolved": "0.45 eV"}}, "failed": {"a barrier's change between two contacts, against spectra": "an error in a change of 0.23 eV, against a bar of 0.40 and 0.20 for predicting no change, though it beat that against devices"}}, "limits": "This is an ideal, clean and static contact to an undoped sheet, unlike a metal that is evaporated straight onto one. The free sheet's edges are moved rigidly, which leaves out the contact's screening of the gap and the mixing of their states. Barriers read from transistors can be far lower. Only pure Fe, Co and Ni have spin, and no charge density wave is looked for. The sheet can shift one thin slab's work function by up to about 0.3 eV.", "definitions": "The electron barrier is the sheet's conduction edge less the Fermi level, and the hole barrier the Fermi level less its valence edge. The spacing is between the two facing planes of atoms. The work of separation parts the two without letting either relax.", "free_sheet": {"structure": "2H", "lattice_A": [3.17, 3.17], "ionisation_energy_eV": 5.89, "electron_affinity_eV": 3.823}, "values": {"electron_barrier_eV": 0.306, "hole_barrier_eV": 1.76, "work_function_of_slab_underside_eV": 3.918, "vacuum_level_change_on_adding_sheet_eV": 0.238, "rigid_work_of_separation_J_per_m2": 0.402, "spacing_between_outer_planes_A": 3.26}, "cells": [{"contact_thickness": "4 planes", "contact_strains": [0.0277, -0.0358], "area_A2": 113.1, "weight": 0.5, "values": {"electron_barrier_eV": 0.225, "hole_barrier_eV": 1.841, "work_function_of_slab_underside_eV": 3.818, "vacuum_level_change_on_adding_sheet_eV": 0.256, "rigid_work_of_separation_J_per_m2": 0.434, "spacing_between_outer_planes_A": 3.205}, "largest_force_eV_per_A": 0.02, "structure_from_learned_potential": {"cell_A": [[-3.17, 10.98, 0.0], [-7.924, -8.235, 0.0], [0.0, 0.0, 28.442]], "symbols": ["W", "S", "S", "W", "S", "S", "W", "S", "S", "W", "S", "S", "W", "S", "S", "W", "S", "S", "W", "S", "S", "W", "S", "S", "W", "S", "S", "W", "S", "S", "W", "S", "S", "W", "S", "S", "W", "S", "S", "In", "In", "In", "In", "In", "In", "In", "In", "In", "In", "In", "In", "In", "In", "In", "In", "In", "In", "In", "In", "In", "In", "In", "In", "In", "In", "In", "In", "In", "In", "In", "In", "In", "In", "In", "In", "In", "In", "In", "In", "In", "In", "In", "In", "In", "In", "In", "In"], "positions_A": [[-16.099, -4.266, 19.873], [-16.098, -2.435, 21.442], [-16.096, -2.435, 18.321], [-17.685, -1.522, 19.873], [-17.681, 0.308, 21.442], [-17.684, 0.305, 18.32], [-19.266, 1.223, 19.874], [-19.266, 3.054, 21.442], [-19.262, 3.052, 18.321], [-14.511, -1.52, 19.873], [-14.51, 0.311, 21.44], [-14.509, 0.307, 18.315], [-16.096, 1.222, 19.872], [-16.095, 3.052, 21.44], [-16.095, 3.048, 18.313], [-17.68, 3.966, 19.873], [-17.683, 5.797, 21.442], [-17.684, 5.796, 18.32], [-12.926, 1.229, 19.869], [-12.928, 3.054, 21.436], [-12.927, 3.054, 18.293], [-14.51, 3.965, 19.869], [-14.513, 5.796, 21.44], [-14.515, 5.796, 18.316], [-16.097, 6.712, 19.873], [-16.096, 8.544, 21.442], [-16.094, 8.542, 18.32], [-9.758, 1.224, 19.873], [-9.761, 3.055, 21.44], [-9.758, 3.057, 18.316], [-11.348, 3.968, 19.87], [-11.345, 5.798, 21.439], [-11.347, 5.798, 18.313], [-12.928, 6.714, 19.872], [-12.928, 8.544, 21.442], [-12.927, 8.548, 18.32], [-14.511, 9.461, 19.872], [-14.512, 11.291, 21.44], [-14.509, 11.292, 18.313], [1.137, 0.834, 15.275], [-1.934, 6.032, 15.36], [-3.745, 2.616, 15.274], [-2.86, -2.508, 15.243], [-4.819, -4.955, 15.39], [-3.066, 9.009, 15.247], [-4.888, 5.533, 15.388], [-4.782, -0.212, 15.22], [-6.72, -2.635, 15.355], [-8.725, -5.096, 15.229], [-6.862, 3.076, 15.375], [-7.926, 0.276, 15.361], [-0.465, 1.611, 12.398], [-2.05, 7.101, 12.398], [-2.842, 3.898, 12.398], [-3.635, 0.696, 12.398], [-4.427, -2.506, 12.398], [-4.427, 9.388, 12.398], [-5.219, 6.186, 12.398], [-6.012, 2.983, 12.398], [-6.804, -0.219, 12.398], [-7.596, -3.421, 12.398], [-8.389, 5.271, 12.398], [-9.181, 2.068, 12.398], [-8.854, -5.013, 9.73], [-10.439, 0.477, 9.73], [-3.307, 5.509, 9.73], [-4.1, 2.307, 9.73], [-4.892, -0.896, 9.73], [-1.722, 0.019, 9.73], [-5.684, 7.797, 9.73], [-6.477, 4.594, 9.73], [-7.269, 1.392, 9.73], [-8.062, -1.81, 9.73], [-5.684, -4.098, 9.73], [-9.646, 3.679, 9.73], [-9.319, -3.402, 7.0], [-10.904, 2.088, 7.0], [-3.772, 7.12, 7.0], [-4.565, 3.918, 7.0], [-5.357, 0.715, 7.0], [-2.188, 1.63, 7.0], [-2.98, -1.572, 7.0], [-6.942, 6.205, 7.0], [-7.734, 3.003, 7.0], [-8.527, -0.2, 7.0], [-6.149, -2.487, 7.0], [-6.942, -5.69, 7.0]]}, "structure_after_dft": {"cell_A": [[-3.17, 10.98, 0.0], [-7.924, -8.235, 0.0], [0.0, 0.0, 28.442]], "symbols": ["W", "S", "S", "W", "S", "S", "W", "S", "S", "W", "S", "S", "W", "S", "S", "W", "S", "S", "W", "S", "S", "W", "S", "S", "W", "S", "S", "W", "S", "S", "W", "S", "S", "W", "S", "S", "W", "S", "S", "In", "In", "In", "In", "In", "In", "In", "In", "In", "In", "In", "In", "In", "In", "In", "In", "In", "In", "In", "In", "In", "In", "In", "In", "In", "In", "In", "In", "In", "In", "In", "In", "In", "In", "In", "In", "In", "In", "In", "In", "In", "In", "In", "In", "In", "In", "In", "In"], "positions_A": [[-16.096, -4.266, 19.926], [-16.096, -2.435, 21.491], [-16.094, -2.436, 18.362], [-17.681, -1.521, 19.926], [-17.677, 0.309, 21.492], [-17.684, 0.31, 18.364], [-19.265, 1.225, 19.932], [-19.266, 3.058, 21.492], [-19.262, 3.052, 18.364], [-14.511, -1.519, 19.927], [-14.507, 0.315, 21.484], [-14.514, 0.306, 18.35], [-16.095, 1.225, 19.923], [-16.089, 3.056, 21.484], [-16.1, 3.054, 18.352], [-17.679, 3.969, 19.927], [-17.68, 5.799, 21.491], [-17.679, 5.801, 18.362], [-12.926, 1.225, 19.909], [-12.925, 3.055, 21.47], [-12.926, 3.055, 18.331], [-14.51, 3.97, 19.909], [-14.508, 5.794, 21.484], [-14.512, 5.805, 18.35], [-16.094, 6.714, 19.927], [-16.095, 8.545, 21.492], [-16.096, 8.545, 18.363], [-9.757, 1.225, 19.923], [-9.762, 3.056, 21.484], [-9.751, 3.053, 18.349], [-11.34, 3.969, 19.908], [-11.343, 5.794, 21.483], [-11.34, 5.805, 18.351], [-12.926, 6.714, 19.923], [-12.927, 8.542, 21.493], [-12.924, 8.549, 18.365], [-14.51, 9.46, 19.928], [-14.515, 11.295, 21.484], [-14.507, 11.286, 18.352], [1.11, 0.971, 15.038], [-1.948, 6.093, 15.226], [-3.839, 2.554, 15.057], [-2.75, -2.524, 15.055], [-4.782, -4.892, 15.25], [-2.988, 9.104, 15.11], [-4.863, 5.508, 15.268], [-4.758, -0.302, 15.086], [-6.748, -2.655, 15.201], [-8.853, -5.05, 15.077], [-6.917, 3.11, 15.247], [-7.889, 0.298, 15.189], [-0.465, 1.611, 12.346], [-2.05, 7.101, 12.346], [-2.842, 3.898, 12.346], [-3.635, 0.696, 12.346], [-4.427, -2.506, 12.346], [-4.427, 9.388, 12.346], [-5.219, 6.186, 12.346], [-6.012, 2.983, 12.346], [-6.804, -0.219, 12.346], [-7.596, -3.421, 12.346], [-8.389, 5.271, 12.346], [-9.181, 2.068, 12.346], [-8.854, -5.013, 9.75], [-10.439, 0.477, 9.75], [-3.307, 5.509, 9.75], [-4.1, 2.307, 9.75], [-4.892, -0.896, 9.75], [-1.722, 0.019, 9.75], [-5.684, 7.797, 9.75], [-6.477, 4.594, 9.75], [-7.269, 1.392, 9.75], [-8.062, -1.81, 9.75], [-5.684, -4.098, 9.75], [-9.646, 3.679, 9.75], [-9.319, -3.402, 7.054], [-10.904, 2.088, 7.054], [-3.772, 7.12, 7.054], [-4.565, 3.918, 7.054], [-5.357, 0.715, 7.054], [-2.188, 1.63, 7.054], [-2.98, -1.572, 7.054], [-6.942, 6.205, 7.054], [-7.734, 3.003, 7.054], [-8.527, -0.2, 7.054], [-6.149, -2.487, 7.054], [-6.942, -5.69, 7.054]]}}, {"contact_thickness": "5 planes", "contact_strains": [0.0277, -0.0358], "area_A2": 113.1, "weight": 0.5, "values": {"electron_barrier_eV": 0.387, "hole_barrier_eV": 1.68, "work_function_of_slab_underside_eV": 4.018, "vacuum_level_change_on_adding_sheet_eV": 0.22, "rigid_work_of_separation_J_per_m2": 0.37, "spacing_between_outer_planes_A": 3.315}, "largest_force_eV_per_A": 0.013, "structure_from_learned_potential": {"cell_A": [[-3.17, 10.98, 0.0], [-7.924, -8.235, 0.0], [0.0, 0.0, 31.165]], "symbols": ["W", "S", "S", "W", "S", "S", "W", "S", "S", "W", "S", "S", "W", "S", "S", "W", "S", "S", "W", "S", "S", "W", "S", "S", "W", "S", "S", "W", "S", "S", "W", "S", "S", "W", "S", "S", "W", "S", "S", "In", "In", "In", "In", "In", "In", "In", "In", "In", "In", "In", "In", "In", "In", "In", "In", "In", "In", "In", "In", "In", "In", "In", "In", "In", "In", "In", "In", "In", "In", "In", "In", "In", "In", "In", "In", "In", "In", "In", "In", "In", "In", "In", "In", "In", "In", "In", "In", "In", "In", "In", "In", "In", "In", "In", "In", "In", "In", "In", "In"], "positions_A": [[-16.105, -4.302, 22.596], [-16.105, -2.473, 24.165], [-16.102, -2.472, 21.044], [-17.691, -1.558, 22.595], [-17.688, 0.271, 24.164], [-17.691, 0.267, 21.043], [-19.274, 1.186, 22.595], [-19.273, 3.017, 24.164], [-19.268, 3.015, 21.043], [-14.518, -1.557, 22.597], [-14.516, 0.273, 24.163], [-14.514, 0.269, 21.038], [-16.103, 1.185, 22.595], [-16.101, 3.015, 24.162], [-16.101, 3.011, 21.035], [-17.686, 3.929, 22.596], [-17.689, 5.76, 24.165], [-17.69, 5.759, 21.044], [-12.933, 1.191, 22.591], [-12.934, 3.017, 24.158], [-12.933, 3.016, 21.015], [-14.516, 3.927, 22.59], [-14.518, 5.758, 24.162], [-14.521, 5.758, 21.038], [-16.103, 6.675, 22.596], [-16.101, 8.506, 24.165], [-16.101, 8.503, 21.042], [-9.764, 1.187, 22.594], [-9.768, 3.017, 24.162], [-9.764, 3.02, 21.038], [-11.354, 3.931, 22.592], [-11.352, 5.761, 24.161], [-11.353, 5.762, 21.036], [-12.935, 6.676, 22.595], [-12.935, 8.507, 24.164], [-12.934, 8.51, 21.042], [-14.518, 9.424, 22.595], [-14.518, 11.254, 24.161], [-14.516, 11.255, 21.034], [1.133, 0.795, 17.996], [-1.94, 5.986, 18.079], [-3.75, 2.558, 17.986], [-2.853, -2.56, 17.97], [-4.829, -4.989, 18.112], [-3.068, 8.976, 17.962], [-4.892, 5.472, 18.096], [-4.777, -0.268, 17.946], [-6.73, -2.666, 18.079], [-8.728, -5.137, 17.964], [-6.873, 3.041, 18.1], [-7.936, 0.243, 18.077], [-0.465, 1.611, 15.117], [-2.05, 7.101, 15.117], [-2.842, 3.898, 15.117], [-3.635, 0.696, 15.117], [-4.427, -2.506, 15.117], [-4.427, 9.388, 15.117], [-5.219, 6.186, 15.117], [-6.012, 2.983, 15.117], [-6.804, -0.219, 15.117], [-7.596, -3.421, 15.117], [-8.389, 5.271, 15.117], [-9.181, 2.068, 15.117], [-8.854, -5.013, 12.415], [-10.439, 0.477, 12.415], [-3.307, 5.509, 12.415], [-4.1, 2.307, 12.415], [-4.892, -0.896, 12.415], [-1.722, 0.019, 12.415], [-5.684, 7.797, 12.415], [-6.477, 4.594, 12.415], [-7.269, 1.392, 12.415], [-8.062, -1.81, 12.415], [-5.684, -4.098, 12.415], [-9.646, 3.679, 12.415], [-9.319, -3.402, 9.742], [-10.904, 2.088, 9.742], [-3.772, 7.12, 9.742], [-4.565, 3.918, 9.742], [-5.357, 0.715, 9.742], [-2.188, 1.63, 9.742], [-2.98, -1.572, 9.742], [-6.942, 6.205, 9.742], [-7.734, 3.003, 9.742], [-8.527, -0.2, 9.742], [-6.149, -2.487, 9.742], [-6.942, -5.69, 9.742], [-1.86, 6.444, 7.0], [-0.275, 0.954, 7.0], [-4.237, 8.731, 7.0], [-5.03, 5.529, 7.0], [-5.822, 2.326, 7.0], [-2.652, 3.241, 7.0], [-3.445, 0.039, 7.0], [-4.237, -3.164, 7.0], [-8.199, 4.614, 7.0], [-8.992, 1.411, 7.0], [-6.614, -0.876, 7.0], [-7.407, -4.079, 7.0]]}, "structure_after_dft": {"cell_A": [[-3.17, 10.98, 0.0], [-7.924, -8.235, 0.0], [0.0, 0.0, 31.165]], "symbols": ["W", "S", "S", "W", "S", "S", "W", "S", "S", "W", "S", "S", "W", "S", "S", "W", "S", "S", "W", "S", "S", "W", "S", "S", "W", "S", "S", "W", "S", "S", "W", "S", "S", "W", "S", "S", "W", "S", "S", "In", "In", "In", "In", "In", "In", "In", "In", "In", "In", "In", "In", "In", "In", "In", "In", "In", "In", "In", "In", "In", "In", "In", "In", "In", "In", "In", "In", "In", "In", "In", "In", "In", "In", "In", "In", "In", "In", "In", "In", "In", "In", "In", "In", "In", "In", "In", "In", "In", "In", "In", "In", "In", "In", "In", "In", "In", "In", "In", "In"], "positions_A": [[-16.103, -4.308, 22.821], [-16.103, -2.478, 24.385], [-16.103, -2.478, 21.257], [-17.689, -1.564, 22.822], [-17.686, 0.267, 24.385], [-17.69, 0.267, 21.257], [-19.272, 1.182, 22.824], [-19.272, 3.014, 24.385], [-19.271, 3.011, 21.257], [-14.518, -1.562, 22.821], [-14.516, 0.27, 24.38], [-14.52, 0.266, 21.25], [-16.103, 1.183, 22.819], [-16.099, 3.013, 24.381], [-16.105, 3.012, 21.25], [-17.686, 3.927, 22.821], [-17.687, 5.757, 24.384], [-17.686, 5.757, 21.256], [-12.933, 1.183, 22.812], [-12.933, 3.012, 24.373], [-12.933, 3.012, 21.236], [-14.518, 3.927, 22.812], [-14.516, 5.754, 24.38], [-14.518, 5.76, 21.25], [-16.102, 6.672, 22.821], [-16.103, 8.502, 24.385], [-16.103, 8.503, 21.257], [-9.764, 1.182, 22.82], [-9.767, 3.013, 24.38], [-9.761, 3.011, 21.25], [-11.348, 3.927, 22.812], [-11.35, 5.754, 24.381], [-11.347, 5.759, 21.249], [-12.932, 6.672, 22.819], [-12.934, 8.501, 24.386], [-12.933, 8.505, 21.258], [-14.518, 9.418, 22.823], [-14.52, 11.25, 24.381], [-14.516, 11.245, 21.25], [1.053, 0.991, 17.868], [-1.978, 6.114, 18.012], [-3.884, 2.529, 17.85], [-2.736, -2.542, 17.856], [-4.786, -4.912, 18.038], [-2.987, 9.129, 17.887], [-4.891, 5.471, 18.043], [-4.741, -0.335, 17.877], [-6.766, -2.679, 17.987], [-8.902, -5.036, 17.832], [-6.975, 3.091, 18.01], [-7.877, 0.255, 17.983], [-0.465, 1.611, 15.093], [-2.05, 7.101, 15.093], [-2.842, 3.898, 15.093], [-3.635, 0.696, 15.093], [-4.427, -2.506, 15.093], [-4.427, 9.388, 15.093], [-5.219, 6.186, 15.093], [-6.012, 2.983, 15.093], [-6.804, -0.219, 15.093], [-7.596, -3.421, 15.093], [-8.389, 5.271, 15.093], [-9.181, 2.068, 15.093], [-8.854, -5.013, 12.315], [-10.439, 0.477, 12.315], [-3.307, 5.509, 12.315], [-4.1, 2.307, 12.315], [-4.892, -0.896, 12.315], [-1.722, 0.019, 12.315], [-5.684, 7.797, 12.315], [-6.477, 4.594, 12.315], [-7.269, 1.392, 12.315], [-8.062, -1.81, 12.315], [-5.684, -4.098, 12.315], [-9.646, 3.679, 12.315], [-9.319, -3.402, 9.522], [-10.904, 2.088, 9.522], [-3.772, 7.12, 9.522], [-4.565, 3.918, 9.522], [-5.357, 0.715, 9.522], [-2.188, 1.63, 9.522], [-2.98, -1.572, 9.522], [-6.942, 6.205, 9.522], [-7.734, 3.003, 9.522], [-8.527, -0.2, 9.522], [-6.149, -2.487, 9.522], [-6.942, -5.69, 9.522], [-1.86, 6.444, 6.713], [-0.275, 0.954, 6.713], [-4.237, 8.731, 6.713], [-5.03, 5.529, 6.713], [-5.822, 2.326, 6.713], [-2.652, 3.241, 6.713], [-3.445, 0.039, 6.713], [-4.237, -3.164, 6.713], [-8.199, 4.614, 6.713], [-8.992, 1.411, 6.713], [-6.614, -0.876, 6.713], [-7.407, -4.079, 6.713]]}}], "notes_on_the_results": {"notes": ["in the first cell, the contact's top atoms have rearranged, by up to 1.75 Å over the learned potential's relaxation and DFT's, while the slab's underside was held flat, so the barriers and the step in the vacuum level include any change that this makes in the contact", "in the second cell, the contact's top atoms have rearranged, by up to 1.78 Å over the learned potential's relaxation and DFT's, while the slab's underside was held flat, so the barriers and the step in the vacuum level include any change that this makes in the contact"]}, "run_times": ["starting structure from the learned potential PET-MAD, 2 runs (87 to 99 atoms): 66 to 81 s each on 16 vCPUs (AMD EPYC).", "r²SCAN+rVV10 relaxation in our DFT code (87 atoms): 677 s on 16 vCPUs (AMD EPYC).", "r²SCAN+rVV10 single point in our DFT code, 2 runs (87 to 99 atoms): 118 to 123 s each on 60 vCPUs (AMD EPYC, Intel Xeon).", "r²SCAN+rVV10 single points on the whole and its two parts in our DFT code (87 atoms): 302 s on 16 vCPUs (AMD EPYC).", "r²SCAN+rVV10 relaxation in our DFT code (99 atoms): 578 s on 60 vCPUs (AMD EPYC).", "r²SCAN+rVV10 single points on the whole and its two parts in our DFT code (99 atoms): 222 s on 60 vCPUs (Intel Xeon)."]}